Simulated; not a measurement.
{"formula": "Rb4GeSiS6", "space_group": "Cm", "property": "orbital make-up of the electronic states", "method": {"name": "r²SCAN+rVV10, with Löwdin's projections of the states", "program": "our DFT code", "known_error": "In our tests on 61 crystals, our DFT code and VASP agreed within 0.05 eV on a centre and 1 point on a share nine times in ten, but another choice of orbitals often changes a share by 10 to 60% of itself, and typically moves a centre by 0.1 eV, or by 0.3 for an early metal's d and 0.7 for a metal's p."}, "notes": ["Our DFT code projects the states on free atoms' orbitals, made orthogonal by Löwdin's method, and our own script averages over energy, so counts and shares are approximate.", "A shell's centre is the mean energy of the middle 80% of its filled states, over all its element's atoms, and its marks are the means around their 10% and 90% points. Its count includes its share of the bonds, so a formally empty shell has one too.", "Energies are from the valence-band top, and states are counted down to −17 eV. A shell may have gaps between its marks, so its centre is a mean and needn't be a level. Weight in a distant band can pull a mark far out, and the centre too.", "The shares of the highest filled and the lowest empty state are means over any states that are degenerate with them. Those within 0.3 eV can differ, since a flatter band nearby can outweigh that state.", "The rest of the states lies in shells that aren't named, such as most elements' outer s, or in no orbital, as between the atoms. Most metals' empty p shells aren't projected on, so their neighbours' counts and shares take in part of that weight.", "These states are calculated without spin–orbit coupling, which would split Rb 4p.", "The remaining notes are on the crystal's structure and ground state.", "The gap in r²SCAN+rVV10 is typically 20 to 30% too narrow, by our tests."], "structure": {"cell": {"a": 13.233, "b": 6.842, "c": 9.531, "beta": 124.89}, "sites": [["Rb", "2a", 0, 0, 0], ["Rb", "2a", 0.163, 0, 0.724], ["Rb", "2a", 0.3842, 0, 0.5462], ["Rb", "2a", 0.7752, 0, 0.1757], ["Ge", "2a", 0.6974, 0, 0.5452], ["Si", "2a", 0.4621, 0, 0.18], ["S", "2a", 0.2893, 0, 0.1367], ["S", "2a", 0.4677, 0, 0.9668], ["S", "2a", 0.6912, 0, 0.766], ["S", "2a", 0.8755, 0, 0.5858], ["S", "4b", 0.0746, 0.2593, 0.3556]], "relaxed_in": "r²SCAN+rVV10", "starting_structure": "a calculated one from the Open Quantum Materials Database"}, "values": {"filled_shells": {"Rb 4p": {"electrons_per_atom": 6.0, "centre_eV": -9.91, "lower_mark_eV": -10.1, "upper_mark_eV": -9.8}, "Ge 4s": {"electrons_per_atom": 1.2, "centre_eV": -9.65, "lower_mark_eV": -14.2, "upper_mark_eV": -6.4}, "Ge 4p": {"electrons_per_atom": 2.2, "centre_eV": null, "lower_mark_eV": null, "upper_mark_eV": -2.3}, "Si 3p": {"electrons_per_atom": 2.2, "centre_eV": null, "lower_mark_eV": null, "upper_mark_eV": -2.4}, "S 3p": {"electrons_per_atom": 4.9, "centre_eV": -1.54, "lower_mark_eV": -4.7, "upper_mark_eV": -0.2}}, "shares_within_0.3_eV_of_the_valence_band_top_percent": {"S 3p": 97, "the rest": 2}, "shares_within_0.3_eV_of_the_conduction_band_bottom_percent": {"S 3p": 40, "Ge 4s": 25, "Si 3p": 6, "Ge 4p": 4, "the rest": 25}, "shares_of_the_highest_filled_state_percent": {"S 3p": 99, "the rest": 1}, "shares_of_the_lowest_empty_state_percent": {"S 3p": 34, "Ge 4s": 23, "Si 3p": 6, "Ge 4p": 6, "the rest": 31}}, "ground_state": {"method": "r²SCAN+rVV10", "program": "our DFT code", "energy_above_hull_meV_per_atom": 1, "magnetic_order": "none"}, "notes_on_the_results": {"notes": ["Part of Ge 4p lies far down, among the s bands, which pull its lower mark down to −12.2 eV, and can pull its centre too, which comes out at −5.87 eV, so neither is given as a value.", "Part of Si 3p lies far down, among the s bands, which pull its lower mark down to −12.2 eV, and can pull its centre too, which comes out at −6.20 eV, so neither is given as a value.", "The highest energy at which Rb 4p holds most of the states is −9.69 eV, and the next band begins 2.75 eV above that.", "The remaining notes are on the crystal's structure and ground state.", "The crystal's relaxation began in space group P1 with 12 atoms in the primitive cell, and ended within 0.03 Å of the higher symmetry of space group Cm."]}, "run_times": {"this_property": ["Our DFT code, r²SCAN+rVV10 single point with density of states (12 atoms, 80 k-points, 630-point k-mesh for the density of states): 2.9 min on 16 vCPUs (Intel Xeon)."]}}